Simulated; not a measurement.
{"material": "amorphous Zr₁O₁.₄₅N₀.₃₆ on SiGe", "family": "amorphous insulators on silicon, germanium and other cubic channels", "design": {"channel": "SiGe", "host": "Zr", "guest": null, "share": 0.4, "nitrogen": 0.2}, "what": "one periodic stack of amorphous Zr₁O₁.₄₅N₀.₃₆ and SiGe(001), with two interfaces", "formula": "Zr42Ge44N18O73Si44", "method": "A stack is periodic, with two abrupt interfaces on SiGe(001), and has no native oxide, interlayer, hydrogen or fixed charge. The insulator has just enough extra anions to take the electrons of the faces' cut bonds. The channel is an unstrained, ordered cell of eight atoms, and not a random alloy. The insulator was melted and quenched between the faces by the learned potential PET-MAD, with every mass set to 25 u, under restraints that keep the channel whole, its back bonds free of anions, the anions apart and the film unpolarised. Then r²SCAN relaxed it for up to about eight steps at one k-point, with the channel's inner planes held, and lined up the two sides by the potentials at their atoms. The insulator's edges are medians over 6 cells of the glass alone, which PET-MAD quenched and r²SCAN relaxed. They are from PBE0 with 1/ε∞ of exact exchange, in one snapshot of PET-MAD's zero-point and 300 K vibrations. The channel's edges are HSE06's at r²SCAN's lattice, with the valence edge raised as spin–orbit coupling raises r²SCAN's. The code is our DFT code, but for the channel's lattice and spin–orbit shift and the glass's ε∞, which are VASP's.", "check_against_measurements": {"summary": "This method failed its check, against internal photoemission from one group on 12 channels and photoemission from seven groups on silicon. Between channels, a change in the insulator's conduction edge over the channel's valence edge was 0.68 eV off (root mean square), where 0.5 was allowed and predicting no change gives 0.70. A change of insulator was 0.69 eV off for electrons, against 0.64, and 0.87 for holes, against 0.92. Without silica, both were about twice as far off as predicting no change. Against internal photoemission, the conduction edges of insulators other than silica lay 0.5 eV too low on silicon, on average, and 0.5 eV too high on germanium. Barriers for holes were 0.7 eV too high on average, and Al₂O₃'s and HfO₂'s on silicon 0.9 to 2.3 eV too high. Nine of the alloy channels weren't compared, SiGe among them. The channel's gap, which the barrier for electrons subtracts, is unchecked, as are the density, the permittivity and the bonds.", "properties": {}}, "caveats": ["The potential feels no long-range field, and it sets where the ions near the interface end up, and so the interface's dipole. Melting eight pairs again in r²SCAN moved their mean barriers by up to 0.7 eV, and the standard errors leave that out.", "A stack has a gap if r²SCAN gives it over 0.3 eV at its one k-point. The others are averaged in, and the mean is unsound if they are the majority.", "By our own rule, a cell is partly crystallised if its cations' strongest Bragg peak is over half a perfect crystal's. Glassy ones have 0.15 to 0.4 of it, and some lie between.", "The hybrid's gaps of these glasses can miss those of real films by about 2 eV either way. Silica's is 9.9 eV against a measured 8.9 (Afanas'ev and Stesmans, 2000)."], "this_stack": {"electron_barrier_ev": 1.266, "hole_barrier_ev": 1.992, "r2scan_gap_at_one_k_point_ev": 1.121}, "mean_of_all_stacks": {"electron_barrier_ev": 1.095, "hole_barrier_ev": 2.163, "percent_with_a_gap": 70.0}, "partly_crystallised": false, "strongest_bragg_peak_of_the_cations": 0.319, "mean_atom_of_the_channel_faces": {"bonds_to_insulator_anions": 2.0, "bonds_to_insulator_cations": 0.062, "bonds_along_the_face": 0.0, "share_with_under_four_bonds": 0.062}, "largest_force_left_ev_angstrom": 0.173, "quench_ps": 13.8, "structure_from_learned_potential": {"lattice_angstrom": [[11.106, 0.0, 0.0], [0.0, 11.106, 0.0], [0.0, 0.0, 29.685]], "sites_fractional": [["Si", 0.0202, 0.0195, 0.466], ["Ge", 0.2335, 0.2277, 0.4532], ["Si", 0.0537, 0.4759, 0.4776], ["Ge", 0.2457, 0.7425, 0.4799], ["Si", 0.5144, 0.0272, 0.4616], ["Ge", 0.7312, 0.2348, 0.476], ["Si", 0.5187, 0.5341, 0.47], ["Ge", 0.7192, 0.7508, 0.4801], ["Si", 0.124, 0.3786, 0.414], ["Ge", 0.3833, 0.1204, 0.412], ["Si", 0.125, 0.8665, 0.425], ["Ge", 0.3734, 0.6344, 0.4235], ["Si", 0.6227, 0.3822, 0.4266], ["Ge", 0.8774, 0.1319, 0.4233], ["Si", 0.6235, 0.8804, 0.4231], ["Ge", 0.8593, 0.6362, 0.4282], ["Si", 0.998, 0.2502, 0.3733], ["Ge", 0.2421, 0.9914, 0.3735], ["Si", 0.0008, 0.7483, 0.3775], ["Ge", 0.2546, 0.5069, 0.3732], ["Si", 0.5091, 0.2594, 0.3741], ["Ge", 0.7505, 0.0031, 0.3759], ["Si", 0.5039, 0.7521, 0.3758], ["Ge", 0.7461, 0.5008, 0.3767], ["Si", 0.1223, 0.125, 0.3274], ["Ge", 0.3778, 0.375, 0.3274], ["Si", 0.1223, 0.625, 0.3274], ["Ge", 0.3778, 0.875, 0.3274], ["Si", 0.6223, 0.125, 0.3274], ["Ge", 0.8778, 0.375, 0.3274], ["Si", 0.6223, 0.625, 0.3274], ["Ge", 0.8778, 0.875, 0.3274], ["Si", 0.0027, 0.0, 0.2806], ["Ge", 0.2472, 0.25, 0.2806], ["Si", 0.0027, 0.5, 0.2806], ["Ge", 0.2472, 0.75, 0.2806], ["Si", 0.5027, 0.0, 0.2806], ["Ge", 0.7472, 0.25, 0.2806], ["Si", 0.5027, 0.5, 0.2806], ["Ge", 0.7472, 0.75, 0.2806], ["Si", 0.1223, 0.375, 0.2338], ["Ge", 0.3778, 0.125, 0.2338], ["Si", 0.1223, 0.875, 0.2338], ["Ge", 0.3778, 0.625, 0.2338], ["Si", 0.6223, 0.375, 0.2338], ["Ge", 0.8778, 0.125, 0.2338], ["Si", 0.6223, 0.875, 0.2338], ["Ge", 0.8778, 0.625, 0.2338], ["Si", 0.0027, 0.25, 0.1871], ["Ge", 0.2472, 0.0, 0.1871], ["Si", 0.0027, 0.75, 0.1871], ["Ge", 0.2472, 0.5, 0.1871], ["Si", 0.5027, 0.25, 0.1871], ["Ge", 0.7472, 0.0, 0.1871], ["Si", 0.5027, 0.75, 0.1871], ["Ge", 0.7472, 0.5, 0.1871], ["Si", 0.1223, 0.125, 0.1403], ["Ge", 0.3778, 0.375, 0.1403], ["Si", 0.1223, 0.625, 0.1403], ["Ge", 0.3778, 0.875, 0.1403], ["Si", 0.6223, 0.125, 0.1403], ["Ge", 0.8778, 0.375, 0.1403], ["Si", 0.6223, 0.625, 0.1403], ["Ge", 0.8778, 0.875, 0.1403], ["Si", 0.0024, 0.0046, 0.0919], ["Ge", 0.2503, 0.2448, 0.0896], ["Si", 0.9998, 0.5012, 0.0914], ["Ge", 0.2382, 0.7548, 0.0972], ["Si", 0.5012, 0.0027, 0.096], ["Ge", 0.7482, 0.2608, 0.0895], ["Si", 0.4965, 0.5099, 0.0907], ["Ge", 0.7514, 0.749, 0.0934], ["Si", 0.1209, 0.3766, 0.0441], ["Ge", 0.382, 0.1079, 0.0433], ["Si", 0.1233, 0.8732, 0.047], ["Ge", 0.3654, 0.6492, 0.0461], ["Si", 0.6102, 0.3866, 0.0411], ["Ge", 0.9058, 0.1507, 0.0433], ["Si", 0.6326, 0.8898, 0.0525], ["Ge", 0.8767, 0.63, 0.0422], ["Si", 0.0335, 0.2596, 0.9851], ["Ge", 0.2884, 0.9308, 0.9995], ["Si", 0.031, 0.7296, 0.9986], ["Ge", 0.2426, 0.5149, 0.0012], ["Si", 0.5292, 0.2184, 0.9984], ["Ge", 0.7495, 0.0319, 0.012], ["Si", 0.5371, 0.8109, 0.9895], ["Ge", 0.7103, 0.5474, 0.9943], ["Zr", 0.4034, 0.5351, 0.8932], ["O", 0.9483, 0.9727, 0.5097], ["O", 0.7614, 0.4845, 0.9446], ["N", 0.392, 0.7789, 0.005], ["Zr", 0.167, 0.6108, 0.5703], ["Zr", 0.3554, 0.8737, 0.9104], ["Zr", 0.7847, 0.9466, 0.6778], ["O", 0.6812, 0.0237, 0.5708], ["O", 0.0103, 0.7379, 0.8503], ["Zr", 0.3918, 0.3342, 0.5586], ["N", 0.9785, 0.5777, 0.5851], ["N", 0.2162, 0.8759, 0.6791], ["N", 0.7034, 0.9524, 0.8772], ["O", 0.5615, 0.9033, 0.789], ["O", 0.0224, 0.3048, 0.5944], ["O", 0.144, 0.5809, 0.498], ["O", 0.2758, 0.2871, 0.5065], ["Zr", 0.1622, 0.3086, 0.7256], ["Zr", 0.7325, 0.9631, 0.808], ["Zr", 0.0157, 0.1287, 0.8343], ["N", 0.1455, 0.0005, 0.8144], ["O", 0.5815, 0.8955, 0.6772], ["O", 0.0337, 0.3709, 0.5153], ["O", 0.8612, 0.0821, 0.8053], ["O", 0.0457, 0.6595, 0.7039], ["O", 0.5645, 0.4729, 0.8892], ["O", 0.6432, 0.1311, 0.9814], ["O", 0.3138, 0.3303, 0.771], ["O", 0.6489, 0.7067, 0.8356], ["Zr", 0.5762, 0.0871, 0.9005], ["O", 0.9429, 0.3016, 0.8434], ["O", 0.2941, 0.537, 0.7186], ["O", 0.8415, 0.819, 0.7994], ["O", 0.6821, 0.0537, 0.7354], ["O", 0.1792, 0.5829, 0.6406], ["O", 0.543, 0.6315, 0.7595], ["O", 0.3528, 0.8962, 0.8376], ["O", 0.4939, 0.4595, 0.603], ["O", 0.9843, 0.0334, 0.8903], ["O", 0.4629, 0.4716, 0.5158], ["Zr", 0.8992, 0.3989, 0.786], ["O", 0.6888, 0.2516, 0.8889], ["N", 0.3577, 0.0642, 0.9001], ["N", 0.2754, 0.2002, 0.5885], ["O", 0.2036, 0.5304, 0.8736], ["Zr", 0.5681, 0.3316, 0.8446], ["O", 0.0907, 0.4137, 0.782], ["O", 0.6159, 0.6863, 0.9711], ["O", 0.5189, 0.1982, 0.5776], ["O", 0.0322, 0.0603, 0.5931], ["Zr", 0.8761, 0.4127, 0.5584], ["O", 0.9956, 0.7795, 0.9487], ["O", 0.379, 0.3422, 0.8722], ["O", 0.38, 0.9941, 0.6175], ["Zr", 0.8825, 0.9023, 0.9114], ["O", 0.6326, 0.2969, 0.6585], ["N", 0.0192, 0.3662, 0.6881], ["N", 0.7229, 0.5294, 0.5703], ["O", 0.9179, 0.5306, 0.4715], ["Zr", 0.493, 0.98, 0.7298], ["O", 0.324, 0.0387, 0.7558], ["O", 0.1025, 0.8192, 0.76], ["O", 0.4768, 0.1403, 0.6958], ["N", 0.5297, 0.9007, 0.942], ["Zr", 0.0639, 0.919, 0.6416], ["Zr", 0.3299, 0.0805, 0.8273], ["Zr", 0.1304, 0.2134, 0.5525], ["Zr", 0.5668, 0.7148, 0.6964], ["O", 0.8178, 0.3518, 0.6194], ["O", 0.4197, 0.8076, 0.7342], ["O", 0.9382, 0.5321, 0.8813], ["Zr", 0.6736, 0.476, 0.6389], ["O", 0.5646, 0.3368, 0.7703], ["N", 0.9581, 0.9374, 0.7038], ["Zr", 0.8326, 0.3769, 0.8978], ["Zr", 0.6983, 0.2077, 0.5978], ["O", 0.761, 0.4499, 0.8324], ["N", 0.4486, 0.7163, 0.883], ["O", 0.8003, 0.3092, 0.7411], ["O", 0.1241, 0.1205, 0.4847], ["O", 0.1219, 0.6182, 0.9771], ["O", 0.4705, 0.2391, 0.9487], ["N", 0.5939, 0.6512, 0.4957], ["Zr", 0.8581, 0.975, 0.569], ["Zr", 0.3004, 0.2264, 0.9199], ["O", 0.1592, 0.7987, 0.5935], ["O", 0.3216, 0.4674, 0.9527], ["Zr", 0.3468, 0.5053, 0.6469], ["Zr", 0.5362, 0.6291, 0.5646], ["Zr", 0.468, 0.7452, 0.8078], ["O", 0.3514, 0.6498, 0.5818], ["O", 0.5318, 0.5103, 0.6885], ["Zr", 0.6449, 0.2333, 0.7215], ["O", 0.2822, 0.7081, 0.7911], ["N", 0.5181, 0.1449, 0.8384], ["Zr", 0.9229, 0.7568, 0.7403], ["O", 0.7578, 0.7743, 0.7107], ["O", 0.9452, 0.309, 0.9465], ["Zr", 0.5014, 0.0003, 0.5662], ["O", 0.6117, 0.1225, 0.4821], ["O", 0.8252, 0.5773, 0.658], ["N", 0.8162, 0.1038, 0.638], ["N", 0.7768, 0.2605, 0.5347], ["Zr", 0.8251, 0.6455, 0.8377], ["O", 0.2591, 0.443, 0.5818], ["O", 0.3913, 0.6914, 0.665], ["O", 0.2007, 0.781, 0.8958], ["Zr", 0.2311, 0.3948, 0.8263], ["Zr", 0.0051, 0.53, 0.6586], ["Zr", 0.0754, 0.6383, 0.9022], ["O", 0.8934, 0.5869, 0.7759], ["Zr", 0.4439, 0.4728, 0.7527], ["Zr", 0.822, 0.6796, 0.5943], ["O", 0.7795, 0.7922, 0.5364], ["Zr", 0.3172, 0.153, 0.6529], ["O", 0.8052, 0.7321, 0.8996], ["O", 0.433, 0.9851, 0.5045], ["O", 0.8097, 0.9476, 0.9673], ["Zr", 0.6273, 0.7726, 0.9005], ["Zr", 0.3301, 0.8146, 0.6199], ["N", 0.8806, 0.8555, 0.6201], ["O", 0.1981, 0.2219, 0.8534], ["Zr", 0.9773, 0.2119, 0.649], ["O", 0.0786, 0.1777, 0.7633], ["O", 0.3089, 0.3326, 0.6736], ["O", 0.6253, 0.6691, 0.6284], ["O", 0.1569, 0.2075, 0.9626], ["Zr", 0.241, 0.7213, 0.7217], ["O", 0.4036, 0.5127, 0.8184], ["N", 0.1432, 0.1352, 0.6788], ["Zr", 0.1693, 0.8231, 0.8268], ["O", 0.4948, 0.8214, 0.5759], ["Zr", 0.1347, 0.0073, 0.7403]]}, "structure_after_r2scan": {"lattice_angstrom": [[11.106, 0.0, 0.0], [0.0, 11.106, 0.0], [0.0, 0.0, 29.685]], "sites_fractional": [["Si", 0.0238, 0.0225, 0.4699], ["Ge", 0.2395, 0.2241, 0.4499], ["Si", 0.0513, 0.4807, 0.4755], ["Ge", 0.2488, 0.7428, 0.4809], ["Si", 0.5111, 0.0212, 0.4608], ["Ge", 0.7271, 0.2283, 0.4726], ["Si", 0.5193, 0.5277, 0.4689], ["Ge", 0.7198, 0.743, 0.4799], ["Si", 0.1261, 0.3773, 0.4139], ["Ge", 0.3813, 0.1114, 0.4097], ["Si", 0.1241, 0.867, 0.4273], ["Ge", 0.3738, 0.6311, 0.424], ["Si", 0.6223, 0.3781, 0.4252], ["Ge", 0.8791, 0.1265, 0.4241], ["Si", 0.6244, 0.8766, 0.4236], ["Ge", 0.8563, 0.6362, 0.4263], ["Si", 0.9971, 0.2491, 0.3735], ["Ge", 0.2368, 0.9863, 0.3725], ["Si", 0.0008, 0.7498, 0.3779], ["Ge", 0.2554, 0.5068, 0.3727], ["Si", 0.5062, 0.2559, 0.3734], ["Ge", 0.7502, 0.0002, 0.3756], ["Si", 0.503, 0.7497, 0.3758], ["Ge", 0.745, 0.4995, 0.3755], ["Si", 0.1223, 0.125, 0.3274], ["Ge", 0.3778, 0.375, 0.3274], ["Si", 0.1223, 0.625, 0.3274], ["Ge", 0.3778, 0.875, 0.3274], ["Si", 0.6223, 0.125, 0.3274], ["Ge", 0.8778, 0.375, 0.3274], ["Si", 0.6223, 0.625, 0.3274], ["Ge", 0.8778, 0.875, 0.3274], ["Si", 0.0027, 0.0, 0.2806], ["Ge", 0.2472, 0.25, 0.2806], ["Si", 0.0027, 0.5, 0.2806], ["Ge", 0.2472, 0.75, 0.2806], ["Si", 0.5027, 0.0, 0.2806], ["Ge", 0.7472, 0.25, 0.2806], ["Si", 0.5027, 0.5, 0.2806], ["Ge", 0.7472, 0.75, 0.2806], ["Si", 0.1223, 0.375, 0.2338], ["Ge", 0.3778, 0.125, 0.2338], ["Si", 0.1223, 0.875, 0.2338], ["Ge", 0.3778, 0.625, 0.2338], ["Si", 0.6223, 0.375, 0.2338], ["Ge", 0.8778, 0.125, 0.2338], ["Si", 0.6223, 0.875, 0.2338], ["Ge", 0.8778, 0.625, 0.2338], ["Si", 0.0027, 0.25, 0.1871], ["Ge", 0.2472, 0.0, 0.1871], ["Si", 0.0027, 0.75, 0.1871], ["Ge", 0.2472, 0.5, 0.1871], ["Si", 0.5027, 0.25, 0.1871], ["Ge", 0.7472, 0.0, 0.1871], ["Si", 0.5027, 0.75, 0.1871], ["Ge", 0.7472, 0.5, 0.1871], ["Si", 0.1223, 0.125, 0.1403], ["Ge", 0.3778, 0.375, 0.1403], ["Si", 0.1223, 0.625, 0.1403], ["Ge", 0.3778, 0.875, 0.1403], ["Si", 0.6223, 0.125, 0.1403], ["Ge", 0.8778, 0.375, 0.1403], ["Si", 0.6223, 0.625, 0.1403], ["Ge", 0.8778, 0.875, 0.1403], ["Si", 0.0034, 0.0013, 0.0922], ["Ge", 0.251, 0.2426, 0.0907], ["Si", 0.0005, 0.4985, 0.0913], ["Ge", 0.241, 0.7519, 0.0977], ["Si", 0.5026, 0.9998, 0.0963], ["Ge", 0.7502, 0.2573, 0.09], ["Si", 0.4997, 0.5055, 0.0913], ["Ge", 0.7543, 0.7458, 0.0941], ["Si", 0.1213, 0.3706, 0.0445], ["Ge", 0.3779, 0.1021, 0.0446], ["Si", 0.124, 0.8683, 0.0476], ["Ge", 0.3677, 0.6442, 0.0475], ["Si", 0.6095, 0.3769, 0.0414], ["Ge", 0.9012, 0.1421, 0.0434], ["Si", 0.631, 0.8809, 0.0533], ["Ge", 0.8757, 0.6247, 0.042], ["Si", 0.031, 0.2491, 0.9875], ["Ge", 0.2895, 0.9234, 0.0004], ["Si", 0.0314, 0.7232, 0.9998], ["Ge", 0.2445, 0.5106, 0.0045], ["Si", 0.5237, 0.208, 0.9993], ["Ge", 0.7458, 0.0222, 0.0123], ["Si", 0.5381, 0.7974, 0.9908], ["Ge", 0.7118, 0.5332, 0.9956], ["Zr", 0.4016, 0.5173, 0.894], ["O", 0.9584, 0.9791, 0.5156], ["O", 0.756, 0.4696, 0.945], ["N", 0.3906, 0.77, 0.0044], ["Zr", 0.163, 0.5794, 0.5695], ["Zr", 0.358, 0.8533, 0.912], ["Zr", 0.7815, 0.9263, 0.68], ["O", 0.6858, 0.0042, 0.5685], ["O", 0.0158, 0.7135, 0.8522], ["Zr", 0.4114, 0.3133, 0.5563], ["N", 0.9724, 0.5545, 0.5864], ["N", 0.2188, 0.8525, 0.6803], ["N", 0.7045, 0.9339, 0.8776], ["O", 0.5639, 0.8878, 0.7904], ["O", 0.0097, 0.2457, 0.5874], ["O", 0.1382, 0.5871, 0.4965], ["O", 0.3087, 0.2724, 0.5004], ["Zr", 0.1624, 0.2849, 0.7238], ["Zr", 0.736, 0.9411, 0.8086], ["Zr", 0.0158, 0.1084, 0.833], ["N", 0.1454, 0.9747, 0.8131], ["O", 0.5835, 0.8742, 0.6774], ["O", 0.0335, 0.3818, 0.5157], ["O", 0.8593, 0.0645, 0.8055], ["O", 0.0291, 0.6631, 0.6897], ["O", 0.5606, 0.4505, 0.8904], ["O", 0.6363, 0.1192, 0.9819], ["O", 0.312, 0.3097, 0.7704], ["O", 0.655, 0.6883, 0.8363], ["Zr", 0.5796, 0.0683, 0.9007], ["O", 0.9411, 0.2806, 0.8453], ["O", 0.2942, 0.5218, 0.7194], ["O", 0.8483, 0.7995, 0.8015], ["O", 0.683, 0.0351, 0.7361], ["O", 0.174, 0.5294, 0.6382], ["O", 0.5433, 0.6081, 0.7602], ["O", 0.354, 0.8744, 0.8392], ["O", 0.4899, 0.4333, 0.6029], ["O", 0.9882, 0.0135, 0.8895], ["O", 0.4665, 0.4664, 0.5159], ["Zr", 0.9002, 0.3792, 0.788], ["O", 0.6843, 0.2351, 0.8894], ["N", 0.3586, 0.0422, 0.9005], ["N", 0.2855, 0.1934, 0.5879], ["O", 0.2034, 0.5095, 0.873], ["Zr", 0.558, 0.3118, 0.8451], ["O", 0.0889, 0.3901, 0.7821], ["O", 0.6167, 0.6718, 0.9735], ["O", 0.5242, 0.1745, 0.5788], ["O", 0.0304, 0.9938, 0.6093], ["Zr", 0.8647, 0.3964, 0.5548], ["O", 0.9977, 0.7698, 0.9494], ["O", 0.372, 0.3211, 0.875], ["O", 0.3829, 0.9739, 0.6175], ["Zr", 0.8834, 0.8882, 0.9126], ["O", 0.6385, 0.2737, 0.6587], ["N", 0.0203, 0.3331, 0.6835], ["N", 0.7145, 0.5141, 0.5684], ["O", 0.9148, 0.5288, 0.4682], ["Zr", 0.4963, 0.9611, 0.7303], ["O", 0.3294, 0.0125, 0.7572], ["O", 0.1077, 0.7832, 0.7606], ["O", 0.48, 0.1206, 0.6963], ["N", 0.5334, 0.8828, 0.9425], ["Zr", 0.0517, 0.8426, 0.6474], ["Zr", 0.3287, 0.0548, 0.8277], ["Zr", 0.1534, 0.2461, 0.548], ["Zr", 0.5737, 0.6925, 0.6971], ["O", 0.8129, 0.3359, 0.615], ["O", 0.4282, 0.787, 0.7358], ["O", 0.9401, 0.5136, 0.8851], ["Zr", 0.6691, 0.4532, 0.6378], ["O", 0.5645, 0.3161, 0.7709], ["N", 0.9565, 0.9152, 0.7074], ["Zr", 0.8297, 0.3602, 0.899], ["Zr", 0.7035, 0.1864, 0.5967], ["O", 0.7676, 0.4387, 0.8339], ["N", 0.454, 0.6974, 0.883], ["O", 0.8003, 0.2914, 0.7436], ["O", 0.1263, 0.1299, 0.4849], ["O", 0.1204, 0.6096, 0.9802], ["O", 0.4583, 0.2292, 0.9511], ["N", 0.5948, 0.6435, 0.4952], ["Zr", 0.8644, 0.9508, 0.5743], ["Zr", 0.2937, 0.2001, 0.9205], ["O", 0.1588, 0.7589, 0.5957], ["O", 0.3208, 0.4732, 0.9545], ["Zr", 0.35, 0.4887, 0.6488], ["Zr", 0.5327, 0.6097, 0.563], ["Zr", 0.4773, 0.7271, 0.8089], ["O", 0.3472, 0.6164, 0.5862], ["O", 0.5309, 0.4888, 0.6886], ["Zr", 0.6483, 0.2146, 0.7221], ["O", 0.2932, 0.6861, 0.7938], ["N", 0.5158, 0.1258, 0.8395], ["Zr", 0.9236, 0.735, 0.7415], ["O", 0.7533, 0.7516, 0.7147], ["O", 0.9406, 0.2942, 0.9487], ["Zr", 0.5062, 0.9766, 0.5665], ["O", 0.6019, 0.1247, 0.479], ["O", 0.8146, 0.5501, 0.659], ["N", 0.8183, 0.0774, 0.6366], ["N", 0.7667, 0.2513, 0.5315], ["Zr", 0.8321, 0.6276, 0.8396], ["O", 0.2439, 0.4108, 0.5664], ["O", 0.3892, 0.6745, 0.6666], ["O", 0.2055, 0.7577, 0.8975], ["Zr", 0.2309, 0.3712, 0.8264], ["Zr", 0.9954, 0.5013, 0.6567], ["Zr", 0.0807, 0.6169, 0.9047], ["O", 0.9023, 0.5686, 0.7763], ["Zr", 0.4435, 0.4497, 0.7529], ["Zr", 0.8147, 0.6587, 0.5939], ["O", 0.7879, 0.7759, 0.536], ["Zr", 0.3272, 0.1389, 0.6516], ["O", 0.8087, 0.7159, 0.9009], ["O", 0.4379, 0.9738, 0.5049], ["O", 0.8089, 0.9395, 0.9675], ["Zr", 0.6303, 0.7527, 0.9022], ["Zr", 0.3286, 0.7937, 0.6199], ["N", 0.8588, 0.8241, 0.6247], ["O", 0.1966, 0.1972, 0.8536], ["Zr", 0.9948, 0.1647, 0.6468], ["O", 0.0766, 0.1536, 0.7633], ["O", 0.3169, 0.3182, 0.6745], ["O", 0.6184, 0.6458, 0.6283], ["O", 0.1522, 0.1921, 0.9648], ["Zr", 0.2585, 0.7061, 0.7248], ["O", 0.4066, 0.4817, 0.8193], ["N", 0.162, 0.1205, 0.6828], ["Zr", 0.1724, 0.7975, 0.8275], ["O", 0.4884, 0.7968, 0.5746], ["Zr", 0.1362, 0.9853, 0.7394]]}, "definitions": "The barrier for holes is the channel's valence edge less the insulator's, and that for electrons is the insulator's conduction edge less the channel's. By our own rule, the glass's valence edge passes over one filled level for every 20 anions, which in oxides usually puts it 0.2 to 0.7 eV under the highest, and with nitrogen can put it further. Its conduction edge passes over up to as many empty levels that are spread over fewer than ten atoms.", "run_times": ["r²SCAN and HSE06 on the channel's crystal in our DFT code (8 atoms): 40 s on 16 vCPUs (AMD EPYC).", "melt, quench and vibrations of the glass with PET-MAD, 6 runs (101 atoms): 2,112 to 2,162 s each on 4 vCPUs (AMD EPYC).", "r²SCAN relaxation of the glass in our DFT code, 6 runs (101 atoms): 88 to 740 s each on 16 vCPUs (AMD EPYC).", "levels of the glass in our DFT code, once with HSE06 and twice with dielectric-dependent PBE0, 6 runs (101 atoms): 194 to 850 s each on 16 vCPUs (AMD EPYC, Intel Xeon).", "melt and quench of the insulator on the channel with PET-MAD, 10 runs (221 atoms): 585 to 2,025 s each on 16 vCPUs (AMD EPYC, Intel Xeon).", "r²SCAN relaxation of the stack in our DFT code, 10 runs (221 atoms): 168 to 364 s each on 16 vCPUs (AMD EPYC)."]}